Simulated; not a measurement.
{"material": "amorphous SiO₂/largely crystalline HfO₂ with an oxide layer of 50% Ba and 50% Li", "family": "dipole layers between amorphous silica and largely crystalline hafnia", "design": {"dopant": "Li", "codopant": "Ba", "share": 50}, "added_cations_1e14_per_cm2": {"Ba": 3.63, "Li": 3.63}, "method": "Learned potentials made this structure. NEP89 quenched the two films, and PET-MAD relaxed them, and then, with every mass set to 25 u, melted the middle of the stack at 5000 K, held it at 3200 K for 4.5 ps, cooled it to 1400 K in 9 ps and then to 100 K, and relaxed it. r²SCAN at 500 eV (PAW, Γ point, dipole correction) then relaxed it for up to 12 steps, towards 0.12 eV/Å. Atoms tagged 0 stayed where the potentials put them, and those tagged 2 moved as one body. The undoped stacks' and crystalline oxides' values were calculated beforehand in the DFT code, with the same PAW files. A threshold shift is the vacuum step of a blank, which is the same stack with a layer of HfO₂, less this stack's.", "check_against_measurements": "This method missed its check: for six elements, differences between mean shifts were 0.32 V off, where 0.25 was allowed and predicting no change gives 0.44. That supports a large change's direction, and not its size. The other quantities are unchecked. No measured shift was compared for Ba. No measured shift was compared for Li.", "limits": "There is no silicon channel, gate metal or fixed charge, and the layer was put at the interface by hand. The potentials have no explicit long-range electrostatics. PET-MAD's energies favour large dipoles more than r²SCAN's do, so it probably exaggerates differences between layers. The slab's free faces can set its gap. The melt's height is fixed by an assumed volume for each oxide, which the added thickness mostly repeats.", "note": "This is one small glass. Its step scatters from glass to glass by 0.6 to 1.2 V, depending on the layer, so only the mean of many is a prediction. A state's shares are as the DFT code divides it among the atoms, and another division would give other shares.", "zero_of_the_shifts": "The blank only adds HfO₂ to HfO₂, which should shift nothing, yet its vacuum step lies 0.26 ± 0.05 V from that of the stack with no layer, for an unknown cause. So the zero of these shifts is unsure by about that much, and those from the blank were mostly more negative than the measured ones.", "threshold_shift_of_all_cells_V": {"mean": -1.158, "standard_error": 0.077, "cells": 126, "mean_from_the_stack_with_no_layer": -0.893}, "r2SCAN": {"vacuum_step_hafnia_less_silica_eV": -0.2, "slab_gap_eV": 3.838, "highest_filled_state_shares": {"O": 0.94, "Si": 0.04, "Hf": 0.0, "Ba": 0.01, "Li": 0.01}, "lowest_empty_state_shares": {"O": 0.7, "Si": 0.22, "Hf": 0.0, "Ba": 0.05, "Li": 0.03}, "threshold_shift_V": -1.262, "largest_force_left_eV_per_angstrom": 0.115, "dopants": {"Ba": {"effective_coordination_number": 4.88, "oxygen_bond_angstrom": 2.706, "share_of_its_oxygens_on_Si": 0.63, "share_of_its_oxygens_on_Hf": 0.47}, "Li": {"effective_coordination_number": 2.46, "oxygen_bond_angstrom": 1.862, "share_of_its_oxygens_on_Si": 0.8, "share_of_its_oxygens_on_Hf": 0.3}}, "Si_O_Si_bridges": 42, "oxygens_on_one_Si": 12, "O_O_bonds": 0}, "structure_from_the_learned_potentials": {"cell_angstrom": [10.5, 10.5, 29.0], "elements": "O Si O O O O O O O O O O O Si Si Si O O Si Si O O O O Si Si O Si Si O Si O Si O O O O Si O Si Si O O O Si O O O O O Si O O O O O O O Si O Si O Si O O Si Si Si Si O O O Hf O O Hf Hf O O O O O O O O O O O O Hf O O O Hf O Hf O O O O O O Hf O Hf O O Hf Hf Hf O O Hf O O O Hf Hf O O O O Hf O Hf Hf O Hf O Hf O Hf O O Hf Hf O O O Hf O O O Hf Ba Ba O Li Li Ba O Ba Li O O O Li O", "tags": "01100111000100001100110111110001100100111000001010010110000111100011001111121122222111212221111211212221112211212222112211212122112221122211121211111111111111", "positions_angstrom": [[9.02, 7.674, 6.274], [0.742, 9.995, 13.196], [3.038, 7.431, 11.015], [6.569, 7.898, 8.884], [5.704, 0.952, 7.926], [4.129, 8.799, 13.055], [6.071, 4.219, 12.643], [2.35, 1.601, 10.108], [7.184, 9.766, 6.336], [5.627, 4.313, 5.708], [6.888, 3.154, 7.593], [1.069, 4.731, 12.234], [9.786, 10.264, 6.234], [10.114, 6.482, 6.612], [3.222, 9.884, 6.554], [6.782, 3.162, 5.965], [0.553, 6.83, 16.516], [2.267, 6.706, 13.406], [4.653, 4.762, 6.974], [9.652, 3.538, 6.249], [5.811, 6.071, 10.602], [0.485, 7.262, 10.432], [3.261, 10.345, 8.106], [5.665, 2.244, 10.01], [5.109, 5.109, 11.754], [1.91, 7.862, 9.934], [1.744, 9.449, 9.874], [1.556, 5.572, 16.344], [9.175, 4.836, 8.871], [6.327, 1.685, 5.474], [5.993, 0.391, 6.402], [6.739, 10.193, 10.099], [3.696, 10.38, 12.941], [0.166, 2.249, 6.107], [3.303, 5.57, 6.549], [9.373, 6.281, 12.153], [5.41, 5.811, 7.94], [2.508, 6.942, 6.966], [1.066, 9.663, 14.742], [6.156, 0.952, 11.01], [7.616, 8.944, 9.557], [2.224, 7.022, 8.559], [3.272, 8.268, 6.474], [9.987, 6.098, 8.204], [8.67, 9.215, 6.765], [1.891, 0.118, 5.933], [8.527, 8.369, 10.777], [4.352, 3.371, 7.81], [4.767, 0.582, 11.87], [10.084, 5.055, 5.802], [0.534, 0.724, 6.636], [9.214, 3.612, 12.656], [1.067, 7.062, 6.255], [3.718, 0.505, 14.43], [3.864, 4.428, 11.021], [8.748, 9.251, 8.386], [8.274, 3.358, 5.393], [9.363, 3.619, 7.832], [5.638, 2.512, 8.399], [3.235, 4.148, 13.83], [9.828, 7.693, 11.483], [4.734, 6.353, 12.811], [9.958, 4.78, 11.904], [4.597, 10.316, 5.834], [0.81, 0.624, 8.266], [6.348, 6.304, 9.14], [1.997, 5.068, 13.605], [3.516, 7.364, 12.592], [2.168, 0.381, 9.156], [7.698, 5.417, 9.135], [10.464, 8.717, 12.535], [9.877, 4.382, 10.269], [0.436, 2.429, 18.122], [8.992, 6.345, 17.933], [5.619, 8.86, 17.873], [2.0, 0.794, 23.174], [2.178, 10.128, 19.456], [5.187, 6.324, 18.166], [3.749, 7.192, 23.606], [3.749, 9.999, 23.547], [7.248, 10.001, 23.554], [7.251, 1.943, 23.605], [3.749, 4.75, 23.552], [6.996, 0.753, 19.101], [7.34, 3.494, 19.926], [3.769, 8.76, 19.944], [8.989, 4.796, 21.598], [2.159, 10.307, 12.414], [8.998, 7.518, 21.791], [8.998, 0.796, 23.177], [5.498, 10.044, 21.593], [7.154, 7.272, 16.141], [3.1, 6.087, 16.328], [5.397, 10.057, 19.441], [0.218, 9.091, 19.903], [2.0, 6.044, 23.179], [0.098, 6.203, 19.817], [5.956, 3.611, 17.69], [8.988, 10.045, 21.593], [7.45, 1.585, 16.079], [7.247, 4.752, 23.56], [5.498, 4.796, 21.598], [5.5, 0.795, 23.178], [3.849, 0.507, 18.67], [5.627, 4.682, 19.339], [1.326, 1.347, 19.43], [3.749, 1.94, 23.604], [0.25, 3.381, 22.079], [8.814, 10.117, 19.451], [1.875, 5.053, 19.542], [1.997, 4.792, 21.596], [0.28, 3.681, 19.896], [3.751, 8.63, 22.076], [2.0, 2.266, 21.787], [5.499, 7.517, 21.793], [1.997, 10.041, 21.592], [3.733, 7.633, 17.628], [8.971, 4.936, 19.414], [0.247, 10.0, 23.544], [0.25, 7.192, 23.604], [2.221, 6.851, 18.757], [9.378, 1.162, 18.319], [0.25, 8.629, 22.075], [1.747, 9.215, 17.693], [7.249, 3.386, 22.082], [0.146, 7.609, 18.346], [7.251, 7.194, 23.607], [3.75, 3.381, 22.078], [1.404, 4.42, 17.562], [7.502, 2.314, 17.871], [0.251, 1.941, 23.604], [8.998, 6.046, 23.182], [5.502, 2.268, 21.793], [7.208, 5.989, 19.615], [7.165, 7.421, 18.106], [5.5, 6.045, 23.183], [8.999, 2.269, 21.791], [0.248, 4.75, 23.55], [7.226, 8.816, 19.96], [2.382, 10.349, 15.987], [3.693, 4.11, 19.842], [1.999, 7.515, 21.789], [3.768, 8.878, 16.079], [7.249, 8.635, 22.079], [9.661, 2.324, 14.874], [5.256, 4.753, 15.179], [1.3, 1.532, 16.524], [2.274, 5.061, 10.654], [3.659, 2.608, 10.949], [6.185, 9.664, 15.406], [8.923, 8.817, 17.966], [9.849, 1.523, 10.751], [7.423, 3.175, 12.394], [7.387, 1.436, 11.865], [1.004, 4.897, 14.929], [9.12, 3.61, 17.767], [9.012, 6.712, 16.048], [10.315, 0.776, 13.031]]}, "structure_after_r2SCAN": {"cell_angstrom": [10.5, 10.5, 29.0], "elements": "O Si O O O O O O O O O O O Si Si Si O O Si Si O O O O Si Si O Si Si O Si O Si O O O O Si O Si Si O O O Si O O O O O Si O O O O O O O Si O Si O Si O O Si Si Si Si O O O Hf O O Hf Hf O O O O O O O O O O O O Hf O O O Hf O Hf O O O O O O Hf O Hf O O Hf Hf Hf O O Hf O O O Hf Hf O O O O Hf O Hf Hf O Hf O Hf O Hf O O Hf Hf O O O Hf O O O Hf Ba Ba O Li Li Ba O Ba Li O O O Li O", "tags": "01100111000100001100110111110001100100111000001010010110000111100011001111121122222111212221111211212221112211212222112211212122112221122211121211111111111111", "positions_angstrom": [[9.02, 7.674, 6.274], [0.726, 10.034, 13.145], [3.043, 7.432, 10.989], [6.569, 7.898, 8.884], [5.704, 0.952, 7.926], [4.125, 8.83, 13.012], [6.091, 4.26, 12.643], [2.374, 1.609, 10.09], [7.184, 9.766, 6.336], [5.627, 4.313, 5.708], [6.888, 3.154, 7.593], [1.07, 4.759, 12.206], [9.786, 10.264, 6.234], [10.114, 6.482, 6.612], [3.222, 9.884, 6.554], [6.782, 3.162, 5.965], [0.528, 6.911, 16.424], [2.255, 6.751, 13.368], [4.653, 4.762, 6.974], [9.652, 3.538, 6.249], [5.808, 6.086, 10.598], [0.475, 7.276, 10.425], [3.261, 10.345, 8.106], [5.689, 2.25, 10.002], [5.112, 5.125, 11.754], [1.902, 7.864, 9.929], [1.736, 9.448, 9.857], [1.541, 5.66, 16.273], [9.175, 4.836, 8.871], [6.327, 1.685, 5.474], [5.993, 0.391, 6.402], [6.761, 10.21, 10.084], [3.676, 10.405, 12.89], [0.166, 2.249, 6.107], [3.303, 5.57, 6.549], [9.365, 6.287, 12.147], [5.41, 5.811, 7.94], [2.508, 6.942, 6.966], [1.04, 9.802, 14.71], [6.153, 0.955, 11.001], [7.618, 8.941, 9.557], [2.224, 7.022, 8.559], [3.272, 8.268, 6.474], [9.987, 6.098, 8.204], [8.67, 9.215, 6.765], [1.891, 0.118, 5.933], [8.521, 8.369, 10.781], [4.352, 3.371, 7.81], [4.746, 0.587, 11.808], [10.084, 5.055, 5.802], [0.534, 0.724, 6.636], [9.21, 3.62, 12.64], [1.067, 7.062, 6.255], [3.702, 0.572, 14.354], [3.884, 4.431, 11.004], [8.748, 9.251, 8.386], [8.274, 3.358, 5.393], [9.363, 3.619, 7.832], [5.638, 2.512, 8.399], [3.25, 4.215, 13.791], [9.827, 7.699, 11.487], [4.732, 6.387, 12.788], [9.956, 4.79, 11.899], [4.597, 10.316, 5.834], [0.81, 0.624, 8.266], [6.348, 6.304, 9.14], [1.999, 5.113, 13.574], [3.514, 7.393, 12.566], [2.168, 0.381, 9.156], [7.698, 5.417, 9.135], [10.456, 8.715, 12.549], [9.877, 4.39, 10.263], [0.432, 2.526, 18.05], [8.976, 6.446, 17.848], [5.622, 8.956, 17.766], [1.989, 0.905, 23.069], [2.16, 10.225, 19.359], [5.173, 6.414, 18.07], [3.738, 7.304, 23.5], [3.738, 10.111, 23.441], [7.237, 10.113, 23.449], [7.24, 2.054, 23.499], [3.738, 4.862, 23.446], [6.983, 0.848, 18.982], [7.332, 3.59, 19.815], [3.764, 8.861, 19.828], [8.978, 4.908, 21.493], [2.143, 10.308, 12.36], [8.987, 7.629, 21.685], [8.987, 0.907, 23.071], [5.487, 10.156, 21.487], [7.136, 7.336, 16.051], [3.08, 6.188, 16.241], [5.386, 10.16, 19.325], [0.205, 9.193, 19.795], [1.988, 6.156, 23.073], [0.087, 6.302, 19.722], [5.952, 3.715, 17.585], [8.977, 10.157, 21.487], [7.458, 1.675, 15.982], [7.236, 4.864, 23.454], [5.487, 4.908, 21.492], [5.489, 0.906, 23.073], [3.83, 0.574, 18.51], [5.612, 4.774, 19.236], [1.334, 1.446, 19.345], [3.738, 2.052, 23.499], [0.239, 3.492, 21.973], [8.798, 10.211, 19.34], [1.866, 5.159, 19.451], [1.986, 4.904, 21.491], [0.27, 3.783, 19.798], [3.74, 8.742, 21.97], [1.989, 2.377, 21.681], [5.488, 7.629, 21.688], [1.986, 10.152, 21.486], [3.724, 7.737, 17.545], [8.96, 5.032, 19.318], [0.236, 10.111, 23.439], [0.239, 7.304, 23.499], [2.203, 6.947, 18.658], [9.373, 1.264, 18.228], [0.239, 8.741, 21.969], [1.736, 9.298, 17.6], [7.238, 3.497, 21.976], [0.133, 7.706, 18.253], [7.24, 7.305, 23.501], [3.739, 3.493, 21.973], [1.396, 4.512, 17.484], [7.504, 2.417, 17.771], [0.24, 2.052, 23.498], [8.987, 6.158, 23.076], [5.491, 2.379, 21.687], [7.192, 6.08, 19.521], [7.15, 7.508, 18.021], [5.489, 6.157, 23.077], [8.988, 2.381, 21.685], [0.237, 4.862, 23.444], [7.212, 8.915, 19.85], [2.393, 10.456, 15.942], [3.682, 4.205, 19.738], [1.988, 7.626, 21.683], [3.767, 8.97, 15.992], [7.238, 8.746, 21.973], [9.717, 2.315, 14.836], [5.28, 4.878, 15.173], [1.323, 1.641, 16.466], [2.284, 5.053, 10.658], [3.686, 2.605, 10.959], [6.202, 9.745, 15.314], [8.908, 8.925, 17.851], [9.764, 1.561, 10.681], [7.409, 3.153, 12.489], [7.364, 1.435, 11.885], [0.994, 4.952, 14.875], [9.114, 3.711, 17.656], [8.992, 6.78, 15.978], [10.288, 0.795, 12.912]]}, "run_times": ["melt and quench of 2 cells with the learned potential PET-MAD, 64 runs (158 atoms): 1,966 to 4,964 s each on 4 vCPUs (AMD EPYC, Intel Xeon).", "r²SCAN relaxation, 126 runs (158 atoms): 101 to 1,729 s each on 16 vCPUs (AMD EPYC, Intel Xeon).", "HSE06 single point, 4 runs (158 atoms): 410 to 620 s each on 16 vCPUs (AMD EPYC)."]}